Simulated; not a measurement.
{"formula": "Ga5P3Se3", "space_group": "Pmm2", "property": "dielectric response", "method": {"name": "r²SCAN perturbation theory, at 0 K", "program": "dft", "known_error": "In our tests against measurements, in r²SCAN, electronic permittivities of main-group and closed-shell compounds were typically 4% too high (65 crystals), and static ones under 20 were 4% off (85, mostly measured at room temperature)."}, "notes": ["In our tests on crystals that have gaps under 1.5 eV and no Pb or Bi, the electronic permittivity was up to 40% off.", "The indices and the reflectance, at normal incidence, hold well below the gap and above the vibrations, and the polarisability is by Clausius and Mossotti's relation. A single permittivity is a mean over directions, and the single index and the reflectance follow from the mean electronic permittivity. The principal indices are listed lowest first, and the birefringence is their spread.", "Tensors have x along a and y in the plane of a and b, and a Born tensor is that of the atom at its site's listed position, with a row for each direction of the field. An element's sites are numbered in the structure's order.", "The listed frequencies are harmonic, at Γ and transverse, with each degenerate set given once. Stability away from Γ wasn't calculated.", "The static permittivity is for a cell that keeps its shape, so it leaves out any part from a piezoelectric strain."], "caution": "Some of these results are doubtful; see the notes after them.", "values": {"static_permittivity": 11.0, "electronic_permittivity": 8.18, "ionic_permittivity": 2.77, "refractive_index": 2.86, "principal_refractive_indices": [2.856, 2.862, 2.864], "birefringence": 0.008, "reflectance_below_the_gap": 0.232, "electronic_polarisability_Å3_per_formula_unit": 41.5, "static_permittivity_tensor": [[11.9, 0, 0], [0, 10.6, 0], [0, 0, 10.4]], "electronic_permittivity_tensor": [[8.2, 0, 0], [0, 8.19, 0], [0, 0, 8.16]], "born_charges_e": [{"site": "Ga1", "mean": 2.06, "tensor": [[2.15, 0, 0], [0, 1.9, 0], [0, 0, 2.13]]}, {"site": "Ga2", "mean": 2.63, "tensor": [[2.74, 0, 0], [0, 2.92, 0.68], [0, -0.64, 2.24]]}, {"site": "Ga3", "mean": 2.23, "tensor": [[2.22, 0, 0], [0, 2.07, -0.09], [0, 0.07, 2.4]]}, {"site": "P1", "mean": -2.03, "tensor": [[-2.15, 0, 0], [0, -1.74, 0], [0, 0, -2.21]]}, {"site": "P2", "mean": -2.06, "tensor": [[-2.08, 0, 0], [0, -2.04, -0.04], [0, 0.13, -2.05]]}, {"site": "Se1", "mean": -1.81, "tensor": [[-0.82, 0, 0], [0, -3.16, 0], [0, 0, -1.45]]}, {"site": "Se2", "mean": -1.91, "tensor": [[-2.46, 0, 0], [0, -1.45, -0.82], [0, -0.5, -1.82]]}], "infrared_active_frequencies_cm-1": [50, 69, 77, 95, 98, 107, 108, 136, 136, 149, 190, 203, 218, 233, 237, 245, 279, 281, 341, 353, 356, 357, 358, 363, 383, 387], "permittivity_that_each_adds": [0.31, 0.01, 0.03, 0.03, 0.08, 0.0, 0.01, 0.05, 0.0, 0.03, 0.07, 0.57, 0.0, 0.16, 0.01, 0.07, 0.1, 0.32, 0.0, 0.05, 0.0, 0.34, 0.29, 0.16, 0.07, 0.01], "other_optical_frequencies_cm-1": [53, 99, 204, 355], "highest_polar_longitudinal_frequency_cm-1": 393}, "structure": {"cell": {"a": 3.86, "b": 11.578, "c": 5.509}, "sites": [["Ga", "1a", 0, 0, 0], ["Ga", "2g", 0, 0.3365, 0.0084], ["Ga", "2h", 0.5, 0.1632, 0.4969], ["P", "1c", 0.5, 0, 0.7516], ["P", "2g", 0, 0.1667, 0.2493], ["Se", "1b", 0, 0.5, 0.2591], ["Se", "2h", 0.5, 0.3412, 0.7306]], "relaxed_in": "r²SCAN", "starting_structure": "a calculated one, made by putting other elements into a structure from the Materials Project or the Crystallography Open Database and relaxing it with the learned potential PET-OMat"}, "ground_state": {"method": "r²SCAN", "program": "dft", "energy_above_hull_meV_per_atom": 6, "magnetic_order": "none"}, "notes_on_the_results": {"notes": ["The k-mesh may be coarse for the vibrations. It wasn't refined further, since a small error in their forces would change the static permittivity by under 4%.", "The least direct gap is only 1.21 eV in r²SCAN, whose gaps are usually too narrow, so the electronic permittivity and the figures that grow with it may be too large. In our tests r²SCAN's ε∞ was 7% above measurement in GaAs, but 29% in Cu₂O, whose band edge has d states.", "Of the 2.77 that the ions add to the mean permittivity, 0.57 comes from the vibration at 203 cm⁻¹ (kinetic energy 54% Se and 45% Ga), 0.34 from that at 357 cm⁻¹ (75% P and 24% Ga) and 0.32 from that at 281 cm⁻¹ (51% Ga and 46% Se). The lowest vibration that adds 0.1 or more is at 50 cm⁻¹ (89% Se), and adds 0.31. The polar vibrations' mean frequency, weighted by what each adds and taken over inverse squares, is 124 cm⁻¹.", "The lowest optical vibration's kinetic energy is 89% Se, and the highest one's 84% P and 16% Ga.", "The remaining notes are on the crystal's structure and ground state.", "At its size, the gap in r²SCAN is typically 20 to 40% too narrow, by our tests, and can be under half the real one."]}, "run_times": {"this_property": ["r²SCAN DFPT Γ-point phonons, permittivity and Born charges with their ground state (11 atoms, 100 k-points, 384-point k-mesh for the density and further k-points of its own for the field's response): 87 s on 16 vCPUs (AMD EPYC)."]}}